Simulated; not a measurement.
{"title": "Dissociative adsorption, on bare Ta(110): BCl₃ dissociates at its bond to Cl", "sort": "dissociative adsorption", "process": "Steps of this sort occur in chemical vapour and atomic layer deposition. These molecules and this surface are one of many combinations that were calculated for comparison, and need not be a working process.", "equation": "BCl₃ → BCl₂* + Cl*", "notation": "A star marks what is bound to the surface.", "surface": "bare Ta(110)", "molecules": ["BCl₃, boron trichloride"], "series": [{"series": "on several surfaces: BCl₃ dissociates at its bond to Cl", "what_changes": "the surface", "here": "bare Ta(110)"}, {"series": "on bare Ta(110): MCl₃ dissociates at its bond to Cl", "what_changes": "the central atom M", "here": "B"}, {"series": "on bare Ta(110): BL₃ dissociates at its bond to L", "what_changes": "the ligand L", "here": "Cl"}], "method": {"slab": "The slab was cut from the bulk crystal, with 4 atomic layers. The lowest 2 are held at the bulk's places. The cell has r²SCAN+rVV10's own lattice constants. For this record DFT relaxed all but the 32 held atoms of the slab's 64 (Ta₆₄), in a periodic cell of 11.41 by 11.41 Å at 109° (1.23 nm²) that is 22.5 Å high.", "dft": "Plane-wave PAW DFT in our DFT code, with a cutoff of 510 eV (around which the plane waves fade out), a 3×3 mesh of k-points shifted from Γ by 0.5 and 0.5 of a step, Gaussian smearing of 0.2 eV and a dipole correction. Each gas is one molecule in a box, at the same cutoff. Structures were converged on r²SCAN+rVV10's own forces, to 0.03 eV/Å unless a doubt says otherwise, by our optimiser, in which a learned potential only chooses the next point. Each energy is then a single point with a search for lower electronic states, magnetic ones included. The values in rev-vdW-DF2 and RPBE are such single points on r²SCAN+rVV10's structures, and not those methods' own minima or saddles. RPBE has no dispersion term, so can put a state that dispersion binds, as it does a large adsorbed molecule, far too high.", "search": "Paths were searched with the potential PET-MAD (PET-MAD-S 1.6, learned from r²SCAN without spin), with D3(BJ) added. From 6 choices of reacting atoms it relaxed 218 poses with the bonds half made, tried to climb from 30 of them to saddles, and drove the bonds from 20 other starts, and found 19 paths, repeats included. The choices were of these sorts: over one Ta atom; with the molecule's B brought to a Ta atom bonded to ten Ta, and its Cl to a Ta atom bonded to ten Ta. A second learned potential made 140 further searches for saddles and relaxed 200 poses of the adsorbed gas. 8 of the lowest paths were then tried in DFT. The record gives one that runs downhill from the gas if there is one, and otherwise the lowest, preferring those without side reactions. Each saddle has a negative curvature in DFT, and was followed down on both sides. A lower path, or another reaction altogether, may exist. Any barrier between the gas and the path's start wasn't searched for in DFT.", "zero_point_terms": "They are harmonic, from the vibrations of 6 atoms at and around the reacting bonds, with all the others held. Each is for r²SCAN+rVV10's own states, and needn't suit a method whose value is between others.", "warnings": "The optimiser's points go through the program's interface for dynamics, which can warn of a trajectory's energy whenever the search jumps to an unrelated structure. A real change of electronic state at a given structure shows against its single point, and is then listed as a doubt."}, "known_errors": ["This sort of step missed our check against measurements. Against 10 barriers from the gas to the dissociation of H₂, CH₄ and NH₃ on elemental metals, derived from experiments, r²SCAN+rVV10 was off by 0.34 eV on average (55% of their mean size), and too low in 9. Of 24 differences over 0.3 eV between those cases, r²SCAN+rVV10 had the right sign in 24, and was off by 0.26 eV (35%) on average. Most of the references are for a rigid face, where ours relaxes. That of H₂ on Ru is on the way in from the gas, where ours is a later saddle. No precursor was checked.", "In 97 random steps of this kind, searched with one potential, a second search with twice the tries found a path more than 0.1 eV lower, or one with no barrier, in 16, where barriers averaged 0.9 eV. Three slower ones hadn't ended, and neither search can find a mechanism that wasn't among its routes.", "On our structures, mostly of non-metals, VASP's single points repeated 133 of r²SCAN+rVV10's barriers to 0.008 eV on average (1% of their mean size), and 159 reaction energies to 0.012 eV (1%). A finer k-mesh moved such values by under 0.01 eV on average (under 1%), and by 0.17 eV at most.", "Energies are electronic ones, extrapolated to no smearing, with no zero-point, thermal or entropy terms and no spin–orbit coupling. They hold for this slab and coverage, and the slab's size wasn't varied for this case."], "reacting_bonds": {"site_and_mechanism": "with the molecule's B brought to a Ta atom bonded to ten Ta, and its Cl to a Ta atom bonded to ten Ta", "bonds_to_break": ["B65–Cl66"], "pairs_that_the_search_drew_together": ["B65–Ta50", "Cl66–Ta62"]}, "outcome": "One saddle was found on the path.", "values": [{"quantity": "barrier", "definition": "The energy of the saddle less that of the path's start.", "eV": {"r²SCAN+rVV10": 0.05, "rev-vdW-DF2": 0.08, "RPBE": 0.12}, "agreement": "The slab's 2 methods with dispersion span 0.03 eV.", "zero_point_term_to_add_eV": {"r²SCAN+rVV10": -0.02}}, {"quantity": "saddle's energy from the gas", "definition": "The energy of the saddle less that of the reactants apart. It's negative where the saddle lies below the gas's level.", "eV": {"r²SCAN+rVV10": -2.51, "rev-vdW-DF2": -2.1, "RPBE": -1.04}, "agreement": "The slab's 2 methods with dispersion agree on the sign, and span 0.41 eV, or 16% of r²SCAN+rVV10's value. RPBE, without dispersion, has the same sign as r²SCAN+rVV10.", "zero_point_term_to_add_eV": {"r²SCAN+rVV10": -0.03}}, {"quantity": "reverse barrier", "definition": "The energy of the saddle less that of the path's end.", "eV": {"r²SCAN+rVV10": 1.43, "rev-vdW-DF2": 1.27, "RPBE": 1.25}, "agreement": "The slab's 2 methods with dispersion span 0.16 eV, or 11% of r²SCAN+rVV10's value.", "zero_point_term_to_add_eV": {"r²SCAN+rVV10": -0.01}}, {"quantity": "adsorption energy", "definition": "The energy of the path's start less that of the reactants apart. It's negative where the gas binds, before it reacts. Only places near the reacting sites were searched.", "eV": {"r²SCAN+rVV10": -2.56, "rev-vdW-DF2": -2.18, "RPBE": -1.15}, "agreement": "The slab's 2 methods with dispersion agree on the sign, and span 0.38 eV, or 15% of r²SCAN+rVV10's value. RPBE, without dispersion, has the same sign as r²SCAN+rVV10.", "zero_point_term_to_add_eV": {"r²SCAN+rVV10": -0.01}}, {"quantity": "reaction energy", "definition": "The energy of the path's end less that of the reactants apart. It's negative where the step releases energy. The product is the minimum in which this path ends, and may not be the lowest.", "eV": {"r²SCAN+rVV10": -3.94, "rev-vdW-DF2": -3.37, "RPBE": -2.28}, "agreement": "The slab's 2 methods with dispersion agree on the sign, and span 0.57 eV, or 14% of r²SCAN+rVV10's value. RPBE, without dispersion, has the same sign as r²SCAN+rVV10.", "zero_point_term_to_add_eV": {"r²SCAN+rVV10": -0.03}}, {"quantity": "reaction energy to the lowest product found", "definition": "The same equation's energy, to the lowest product of a separate search over sites and conformers, which a learned potential proposed and DFT relaxed. No path to that product was calculated. This case's series take this value. Its route or site, before it relaxed: over one Ta atom. In it B65 is bonded to Cl66, Cl68, Ta50, Ta51 and Ta62; Cl67 is bonded to Ta49, Ta54 and Ta53.", "eV": {"r²SCAN+rVV10": -4.2, "rev-vdW-DF2": -3.57, "RPBE": -2.38}, "agreement": "The slab's 2 methods with dispersion agree on the sign, and span 0.63 eV, or 15% of r²SCAN+rVV10's value. RPBE, without dispersion, has the same sign as r²SCAN+rVV10."}], "rate_constants": {"about": "log₁₀ of rates in s⁻¹ over one saddle at one site, by harmonic transition-state theory. Each takes its method's energies, and r²SCAN+rVV10's quantum vibrations of the atoms that the zero-point terms cover, with those under 50 cm⁻¹ raised to that. The spread is that of the methods with dispersion. It isn't the whole error, since tunnelling, other paths, anharmonic motion and the other atoms' entropy are left out. None is given where a barrier is too low for the theory, or from a molecule that the method binds by under 3kT. They haven't been checked against measurements, and aren't rates of growth or etching.", "tables": [{"of": "From the path's start over the saddle. The molecule can desorb instead, so this doesn't rank gases by how readily they react.", "rates": [{"celsius": 100, "log10_per_second": {"r²SCAN+rVV10": null, "rev-vdW-DF2": 11.9, "RPBE": 11.4}}, {"celsius": 200, "log10_per_second": {"r²SCAN+rVV10": null, "rev-vdW-DF2": 12.1, "RPBE": 11.7}}]}, {"of": "Backwards from the path's end over the saddle.", "rates": [{"celsius": 100, "log10_per_second": {"r²SCAN+rVV10": -7.0, "rev-vdW-DF2": -4.9, "RPBE": -4.6}, "spread_in_decades": 2.1}, {"celsius": 200, "log10_per_second": {"r²SCAN+rVV10": -2.9, "rev-vdW-DF2": -1.3, "RPBE": -1.0}, "spread_in_decades": 1.6}, {"celsius": 300, "log10_per_second": {"r²SCAN+rVV10": -0.3, "rev-vdW-DF2": 1.1, "RPBE": 1.3}, "spread_in_decades": 1.4}, {"celsius": 400, "log10_per_second": {"r²SCAN+rVV10": 1.6, "rev-vdW-DF2": 2.7, "RPBE": 2.9}, "spread_in_decades": 1.1}]}]}, "notes": ["In the potential, 7 of the 19 paths that were found reached the product with no saddle."], "states": {"about": "All of these are r²SCAN+rVV10's, unless a key names another method. An atom's number is its place in the cell, and a bonded neighbour is any atom within about 1.3 times the sum of the covalent radii, which at a saddle can be a mere contact. Energies count from the surface before the step, with any arriving gas far away. An imaginary wavenumber is from DFT's curvature along a direction that the optimiser's model gave, so its size is a lower limit. Where a molecule has no bound empty level, its LUMO is a state of its box. A d band's centre is taken from 10 eV below the Fermi level to 5 eV above. The dipole is the whole cell's, and is positive where its positive end is on top.", "in_order": [{"state": "the surface before the step", "is": "a minimum", "bonded_neighbours_Å": {"Ta50": "10 Ta at 2.78 to 3.30", "Ta62": "10 Ta at 2.78 to 3.29"}, "bader_charges_e": {"Ta50": -0.13, "Ta62": -0.13}, "work_function_eV": 4.98, "d_band_centres_from_the_fermi_level_eV": {"Ta50": 0.65, "Ta62": 0.65}, "dipole_e_Å": 0.04}, {"state": "the arriving gas", "is": "a molecule of BCl₃", "lengths_Å": {"B65–Cl66": 1.74}, "bonded_neighbours_Å": {"B65": "Cl66 1.74, Cl67 1.74, Cl68 1.74", "Cl66": "B65 1.74"}, "bader_charges_e": {"B65": 2.12, "Cl66": -0.71}, "homo_lumo_gap_eV": {"r²SCAN+rVV10": 5.6}}, {"state": "the path's start", "is": "a minimum", "energy_eV": -2.56, "lengths_Å": {"B65–Cl66": 1.9, "B65–Ta50": 2.44, "Cl66–Ta62": 3.77}, "bonded_neighbours_Å": {"Ta50": "B65 2.44, Cl66 2.59, 10 Ta at 2.83 to 3.31", "Ta62": "10 Ta at 2.76 to 3.32", "B65": "Cl68 1.90, Cl67 1.90, Cl66 1.90, Ta50 2.44", "Cl66": "B65 1.90, Ta50 2.59"}, "bader_charges_e": {"Ta50": 0.34, "Ta62": -0.13, "B65": 0.93, "Cl66": -0.69, "sum over the atoms from the gas": -1.15}, "work_function_eV": 4.49, "dipole_e_Å": 0.36, "other_bonds_since_the_reactants": "Ta49–Cl67, Ta50–Cl66 and Ta54–Cl68 formed"}, {"state": "the saddle", "is": "a saddle", "energy_eV": -2.51, "lengths_Å": {"B65–Cl66": 2.11, "B65–Ta50": 2.37, "Cl66–Ta62": 3.34}, "imaginary_wavenumber_per_cm": 183, "bonded_neighbours_Å": {"Ta50": "B65 2.37, Cl66 2.53, 10 Ta at 2.77 to 3.33", "Ta62": "10 Ta at 2.76 to 3.33", "B65": "Cl68 1.87, Cl67 1.87, Cl66 2.11, Ta50 2.37", "Cl66": "B65 2.11, Ta50 2.53"}, "bader_charges_e": {"Ta50": 0.33, "Ta62": -0.1, "B65": 0.79, "Cl66": -0.62, "sum over the atoms from the gas": -1.24}, "work_function_eV": 4.52, "dipole_e_Å": 0.34, "other_bonds_since_the_reactants": "Ta49–Cl67, Ta50–Cl66 and Ta54–Cl68 formed"}, {"state": "the path's end", "is": "a minimum", "energy_eV": -3.94, "lengths_Å": {"B65–Cl66": 4.08, "B65–Ta50": 2.76, "Cl66–Ta62": 2.55}, "bonded_neighbours_Å": {"Ta50": "Cl66 2.63, B65 2.76, 10 Ta at 2.80 to 3.33", "Ta62": "Cl66 2.55, 10 Ta at 2.77 to 3.44", "B65": "Cl67 1.86, Cl68 1.86, Ta54 2.30, Ta49 2.30, Ta50 2.76", "Cl66": "Ta62 2.55, Ta51 2.55, Ta50 2.63"}, "bader_charges_e": {"Ta50": 0.33, "Ta62": 0.07, "B65": 0.34, "Cl66": -0.73, "sum over the atoms from the gas": -1.8}, "work_function_eV": 4.59, "dipole_e_Å": 0.3, "other_bonds_since_the_reactants": "Ta49–B65, Ta49–Cl67, Ta50–Cl66, Ta51–Cl66, Ta54–B65 and Ta54–Cl68 formed"}]}, "structures": {"about": "Positions in Å of the reacting groups and the atoms that hold them, with the vacuum along +z. The slab is periodic in its plane, so two bonded atoms may be printed a cell apart. The minima and saddles are r²SCAN+rVV10's.", "the path's start": "Ta49 3.79 5.37 13.11; Ta50 2.88 8.05 12.98; Ta51 1.85 10.80 12.89; Ta54 5.71 8.09 13.11; Ta62 -0.06 8.10 12.89; B65 4.08 7.20 14.93; Cl66 2.61 8.24 15.55; Cl67 3.90 5.45 15.64; Cl68 5.66 7.96 15.64", "the saddle": "Ta49 3.79 5.37 13.12; Ta50 2.92 8.02 12.85; Ta51 1.86 10.81 12.91; Ta54 5.71 8.08 13.12; Ta62 -0.06 8.09 12.91; B65 3.98 7.27 14.83; Cl66 2.29 8.47 15.26; Cl67 3.64 5.63 15.66; Cl68 5.41 8.13 15.66", "the path's end": "Ta49 3.80 5.34 13.06; Ta50 2.95 8.00 12.93; Ta51 1.94 10.82 12.95; Ta54 5.74 8.08 13.06; Ta62 -0.04 8.01 12.95; B65 4.72 6.75 14.63; Cl66 1.39 9.10 14.75; Cl67 3.89 5.44 15.67; Cl68 5.67 7.97 15.67"}, "run_times": ["search for the step's paths with the learned potential PET-MAD and D3(BJ) (68 atoms): 2,400 s on 16 vCPUs (AMD EPYC).", "first guesses at the step's saddles with the learned potential PET-MAD and D3(BJ) (68 atoms): 275 s on 16 vCPUs (AMD EPYC).", "searches for saddles and their ends with a learned potential, and not DFT, 3 runs (68 atoms): 16 to 65 s each on one shared H100.", "turning groups about their bonds, with no energies: 2 s on 4 vCPUs (Intel Xeon).", "relaxations with a learned potential, and not DFT, 2 runs (68 atoms): 12 to 31 s each on one shared H100.", "checks of the proposed structures with the learned potential PET-MAD and D3(BJ), 2 runs (68 atoms): 18 to 95 s each on 8 vCPUs (AMD EPYC).", "r²SCAN+rVV10 relaxation in our DFT code, with the learned potential PET-MAD choosing the steps, 6 runs (64 to 68 atoms): 358 to 1,970 s each on 16 vCPUs (AMD EPYC, Intel Xeon, Intel Xeon Platinum 8375C).", "r²SCAN+rVV10 single point in our DFT code, with a search for lower electronic states, 9 runs (64 to 68 atoms): 1,048 to 3,320 s each on 16 vCPUs (AMD EPYC, AMD EPYC 9755, Intel Xeon, Intel Xeon 6975P-C).", "r²SCAN+rVV10 relaxation of a molecule in our DFT code, with the learned potential PET-MAD choosing the steps (4 atoms): 14 s on 8 vCPUs (AMD EPYC).", "r²SCAN+rVV10 single point of a molecule in our DFT code, with a search for lower electronic states (4 atoms): 14 s on 8 vCPUs (AMD EPYC).", "r²SCAN+rVV10 search for saddles and their ends in our DFT code, with the learned potential PET-MAD choosing the steps (68 atoms): 4,908 s on 16 vCPUs (AMD EPYC).", "search for the lowest product with the learned potential PET-MAD and D3(BJ) (68 atoms): 189 s on 16 vCPUs (AMD EPYC).", "rev-vdW-DF2 single point in our DFT code, with a search for lower electronic states, 2 runs (64 to 68 atoms): 740 to 1,046 s each on 16 vCPUs (Intel Xeon).", "RPBE single point in our DFT code, with a search for lower electronic states, 2 runs (64 to 68 atoms): 625 to 752 s each on 16 vCPUs (Intel Xeon).", "rev-vdW-DF2 single point of a molecule in our DFT code, with a search for lower electronic states (4 atoms): 19 s on 8 vCPUs (AMD EPYC).", "RPBE single point of a molecule in our DFT code, with a search for lower electronic states (4 atoms): 11 s on 8 vCPUs (AMD EPYC).", "rev-vdW-DF2 single points on 3 structures in our DFT code, with a search for lower electronic states (68 atoms): 2,812 s on 16 vCPUs (AMD EPYC 9755).", "RPBE single points on 3 structures in our DFT code, with a search for lower electronic states (68 atoms): 2,462 s on 16 vCPUs (Intel Xeon 6975P-C).", "r²SCAN+rVV10 force constants by finite differences in our DFT code, 4 runs (64 to 68 atoms): 524 to 4,900 s each on 16 vCPUs (AMD EPYC, Intel Xeon, Intel Xeon Platinum 8488C).", "r²SCAN+rVV10 force constants by finite differences in our DFT code (4 atoms): 71 s on 8 vCPUs (AMD EPYC)."]}